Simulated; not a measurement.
{"formula": "SrBi2Ta2O9", "space_group": "Cmc2_1", "property": "Raman spectrum", "method": {"name": "harmonic modes at Γ, from force constants by displacements in r²SCAN+rVV10, and Born charges and Raman tensors by perturbation theory in r²SCAN, with Placzek's formula for a powder's areas at 532 nm and 300 K, off resonance", "program": "The DFT code, with our own scripts for the modes, their symmetries and their areas", "known_error": "In our tests on 40 insulators, half of 110 measured Raman lines were met within 1.4%, and nine in ten within 7%; the line of largest area was the one that is measured strongest in 8 of 10 crystals (whose spectra we took from memory), and no efficiency was set against a measured one."}, "notes": ["Strongest means of largest area. Widths aren't calculated, and a narrow line may stand taller.", "Only a few kinds of bond are examined in naming a mode's motion, so it may also stretch others.", "Polar modes are given at their transverse frequencies, with only the Raman area that is scattered within about 15 cm⁻¹ of those. Their longitudinal and oblique waves scatter at other frequencies, and are left out of the lines, the total and the shares.", "The vibrations are calculated without spin–orbit coupling, which can shift them with such heavy atoms.", "Stability away from Γ wasn't calculated.", "The remaining notes are on the crystal's structure and ground state.", "A crystal with this formula and space group has been made, but this one began from another, predicted structure, and needn't have the same arrangement of atoms.", "Without spin–orbit coupling, a wide gap in r²SCAN+rVV10 of an oxide of Bi is typically within about 10% of the measured edge of absorption.", "With spin–orbit coupling a gap in r²SCAN+rVV10 is usually too narrow, so it needn't be nearer the real one than the gap without."], "caution": "Some of these results are doubtful; see the notes after them.", "structure": {"cell": {"a": 30.001, "b": 5.529, "c": 5.512}, "sites": [["Sr", "4a", 0, 0.2452, 0], ["Bi", "8b", 0.1978, 0.2712, 0.4362], ["Ta", "8b", 0.0691, 0.2536, 0.4998], ["O", "4a", 0, 0.2088, 0.4981], ["O", "8b", 0.0556, 0.499, 0.7497], ["O", "8b", 0.0685, 0.0012, 0.2477], ["O", "8b", 0.131, 0.3241, 0.4983], ["O", "8b", 0.2154, 0.39, 0.7851]], "relaxed_in": "r²SCAN+rVV10", "starting_structure": "a calculated one from the Alexandria database"}, "values": {"lines_allowed_by_symmetry": 81, "strongest_line_cm-1": 324, "strongest_line_percent_of_area": 14, "strongest_line_efficiency_1e-9_per_cm_per_sr": 260, "total_efficiency_1e-9_per_cm_per_sr": 1800, "lines": [{"frequency_cm-1": 6, "symmetry": "B2", "area_percent_of_strongest": null, "kinetic_energy_and_motion": "Bi 52%, Ta 27%"}, {"frequency_cm-1": 16, "symmetry": "B1", "area_percent_of_strongest": null, "kinetic_energy_and_motion": "Bi 89%"}, {"frequency_cm-1": 22, "symmetry": "A1", "area_percent_of_strongest": null, "kinetic_energy_and_motion": "Bi 52%, Ta 30%"}, {"frequency_cm-1": 31, "symmetry": "A2", "area_percent_of_strongest": null, "kinetic_energy_and_motion": "Bi 91%"}, {"frequency_cm-1": 66, "symmetry": "A2", "area_percent_of_strongest": 32, "kinetic_energy_and_motion": "Bi 67%, Ta 29%"}, {"frequency_cm-1": 71, "symmetry": "B1", "area_percent_of_strongest": 17, "kinetic_energy_and_motion": "Ta 83%, O 16%"}, {"frequency_cm-1": 71, "symmetry": "A2", "area_percent_of_strongest": 20, "kinetic_energy_and_motion": "Ta 92%"}, {"frequency_cm-1": 76, "symmetry": "A1", "area_percent_of_strongest": 67, "kinetic_energy_and_motion": "Bi 46%, O 44%"}, {"frequency_cm-1": 77, "symmetry": "A1", "area_percent_of_strongest": 54, "kinetic_energy_and_motion": "O 62%, Bi 28%"}, {"frequency_cm-1": 79, "symmetry": "B2", "area_percent_of_strongest": 1, "kinetic_energy_and_motion": "Bi 74%, O 17%"}, {"frequency_cm-1": 86, "symmetry": "B1", "area_percent_of_strongest": 2, "kinetic_energy_and_motion": "O 66%, Bi 24%"}, {"frequency_cm-1": 91, "symmetry": "B2", "area_percent_of_strongest": 10, "kinetic_energy_and_motion": "O 75%, Bi 19%"}, {"frequency_cm-1": 93, "symmetry": "B1", "area_percent_of_strongest": 16, "kinetic_energy_and_motion": "O 60%, Bi 21%, Ta 17%"}, {"frequency_cm-1": 98, "symmetry": "A1", "area_percent_of_strongest": 22, "kinetic_energy_and_motion": "Bi 72%, O 23%"}, {"frequency_cm-1": 112, "symmetry": "B1", "area_percent_of_strongest": "<1", "kinetic_energy_and_motion": "Bi 72%, O 24%"}, {"frequency_cm-1": 114, "symmetry": "A2", "area_percent_of_strongest": "<1", "kinetic_energy_and_motion": "Bi 65%, O 29%"}, {"frequency_cm-1": 119, "symmetry": "A1", "area_percent_of_strongest": 19, "kinetic_energy_and_motion": "O 67%, Ta 31%"}, {"frequency_cm-1": 129, "symmetry": "A2", "area_percent_of_strongest": 6, "kinetic_energy_and_motion": "Sr 51%, Ta 21%, O 17%"}, {"frequency_cm-1": 134, "symmetry": "B2", "area_percent_of_strongest": 14, "kinetic_energy_and_motion": "Bi 50%, Sr 21%, O 16%"}, {"frequency_cm-1": 135, "symmetry": "A2", "area_percent_of_strongest": 2, "kinetic_energy_and_motion": "Sr 32%, Ta 26%, O 22%"}, {"frequency_cm-1": 138, "symmetry": "B2", "area_percent_of_strongest": 4, "kinetic_energy_and_motion": "Sr 63%, Ta 23%"}, {"frequency_cm-1": 139, "symmetry": "A1", "area_percent_of_strongest": 2, "kinetic_energy_and_motion": "Sr 47%, Ta 29%, O 24%"}, {"frequency_cm-1": 141, "symmetry": "B2", "area_percent_of_strongest": 10, "kinetic_energy_and_motion": "Sr 41%, Bi 26%, O 20%"}, {"frequency_cm-1": 147, "symmetry": "A2", "area_percent_of_strongest": 13, "kinetic_energy_and_motion": "O 67%"}, {"frequency_cm-1": 151, "symmetry": "A1", "area_percent_of_strongest": 1, "kinetic_energy_and_motion": "Sr 75%, Ta 18%"}, {"frequency_cm-1": 157, "symmetry": "B1", "area_percent_of_strongest": "<1", "kinetic_energy_and_motion": "Sr 62%, O 26%"}, {"frequency_cm-1": 161, "symmetry": "A1", "area_percent_of_strongest": 2, "kinetic_energy_and_motion": "O 84%"}, {"frequency_cm-1": 170, "symmetry": "B2", "area_percent_of_strongest": 5, "kinetic_energy_and_motion": "O 42%, Sr 30%, Ta 27%"}, {"frequency_cm-1": 178, "symmetry": "B1", "area_percent_of_strongest": 12, "kinetic_energy_and_motion": "O 91%"}, {"frequency_cm-1": 183, "symmetry": "A1", "area_percent_of_strongest": 28, "kinetic_energy_and_motion": "O 49%, Ta 33%"}, {"frequency_cm-1": 188, "symmetry": "B1", "area_percent_of_strongest": 4, "kinetic_energy_and_motion": "O 60%, Ta 21%"}, {"frequency_cm-1": 190, "symmetry": "B2", "area_percent_of_strongest": 4, "kinetic_energy_and_motion": "O 70%, Ta 20%"}, {"frequency_cm-1": 211, "symmetry": "B2", "area_percent_of_strongest": 2, "kinetic_energy_and_motion": "O 64%, Ta 28%"}, {"frequency_cm-1": 217, "symmetry": "A2", "area_percent_of_strongest": 2, "kinetic_energy_and_motion": "O 85%"}, {"frequency_cm-1": 220, "symmetry": "A1", "area_percent_of_strongest": 5, "kinetic_energy_and_motion": "O 86%"}, {"frequency_cm-1": 223, "symmetry": "B1", "area_percent_of_strongest": 1, "kinetic_energy_and_motion": "O 93%"}, {"frequency_cm-1": 228, "symmetry": "A2", "area_percent_of_strongest": 4, "kinetic_energy_and_motion": "O 84%"}, {"frequency_cm-1": 235, "symmetry": "A1", "area_percent_of_strongest": 28, "kinetic_energy_and_motion": "O 75%"}, {"frequency_cm-1": 240, "symmetry": "B2", "area_percent_of_strongest": "<1", "kinetic_energy_and_motion": "O 73%, Ta 21%"}, {"frequency_cm-1": 249, "symmetry": "B1", "area_percent_of_strongest": 4, "kinetic_energy_and_motion": "Ta 54%, O 36%"}, {"frequency_cm-1": 255, "symmetry": "A2", "area_percent_of_strongest": "<1", "kinetic_energy_and_motion": "O 79%, Ta 20%"}, {"frequency_cm-1": 260, "symmetry": "A1", "area_percent_of_strongest": 57, "kinetic_energy_and_motion": "Ta 44%, O 34%"}, {"frequency_cm-1": 267, "symmetry": "A2", "area_percent_of_strongest": "<1", "kinetic_energy_and_motion": "O 60%, Ta 28%"}, {"frequency_cm-1": 278, "symmetry": "B2", "area_percent_of_strongest": 4, "kinetic_energy_and_motion": "O 52%, Ta 35%"}, {"frequency_cm-1": 292, "symmetry": "B1", "area_percent_of_strongest": 2, "kinetic_energy_and_motion": "O 72%"}, {"frequency_cm-1": 299, "symmetry": "A2", "area_percent_of_strongest": "<1", "kinetic_energy_and_motion": "O 53%, Ta 45%"}, {"frequency_cm-1": 300, "symmetry": "A1", "area_percent_of_strongest": 2, "kinetic_energy_and_motion": "O 98%"}, {"frequency_cm-1": 309, "symmetry": "B2", "area_percent_of_strongest": 4, "kinetic_energy_and_motion": "O 78%, Ta 20%"}, {"frequency_cm-1": 318, "symmetry": "B1", "area_percent_of_strongest": 4, "kinetic_energy_and_motion": "O 59%, Ta 34%"}, {"frequency_cm-1": 323, "symmetry": "B2", "area_percent_of_strongest": 20, "kinetic_energy_and_motion": "O 76%, Ta 19%"}, {"frequency_cm-1": 324, "symmetry": "A1", "area_percent_of_strongest": 100, "kinetic_energy_and_motion": "O 70%, Ta 21%"}, {"frequency_cm-1": 350, "symmetry": "B2", "area_percent_of_strongest": 1, "kinetic_energy_and_motion": "O 98%"}, {"frequency_cm-1": 359, "symmetry": "B1", "area_percent_of_strongest": 1, "kinetic_energy_and_motion": "O 96%"}, {"frequency_cm-1": 363, "symmetry": "A1", "area_percent_of_strongest": 16, "kinetic_energy_and_motion": "O 83%"}, {"frequency_cm-1": 368, "symmetry": "A2", "area_percent_of_strongest": "<1", "kinetic_energy_and_motion": "O 99%"}, {"frequency_cm-1": 379, "symmetry": "B2", "area_percent_of_strongest": "<1", "kinetic_energy_and_motion": "O 93%"}, {"frequency_cm-1": 388, "symmetry": "A2", "area_percent_of_strongest": 6, "kinetic_energy_and_motion": "O 94%"}, {"frequency_cm-1": 434, "symmetry": "A1", "area_percent_of_strongest": 2, "kinetic_energy_and_motion": "O 87%"}, {"frequency_cm-1": 435, "symmetry": "B1", "area_percent_of_strongest": 1, "kinetic_energy_and_motion": "O 86%"}, {"frequency_cm-1": 446, "symmetry": "A2", "area_percent_of_strongest": "<1", "kinetic_energy_and_motion": "O 100%"}, {"frequency_cm-1": 446, "symmetry": "B2", "area_percent_of_strongest": 1, "kinetic_energy_and_motion": "O 96%"}, {"frequency_cm-1": 465, "symmetry": "B2", "area_percent_of_strongest": "<1", "kinetic_energy_and_motion": "O 100%"}, {"frequency_cm-1": 476, "symmetry": "A1", "area_percent_of_strongest": "<1", "kinetic_energy_and_motion": "O 94%"}, {"frequency_cm-1": 482, "symmetry": "A2", "area_percent_of_strongest": "<1", "kinetic_energy_and_motion": "O 99%; stretches Ta–O"}, {"frequency_cm-1": 503, "symmetry": "B1", "area_percent_of_strongest": 1, "kinetic_energy_and_motion": "O 95%"}, {"frequency_cm-1": 504, "symmetry": "A1", "area_percent_of_strongest": "<1", "kinetic_energy_and_motion": "O 95%"}, {"frequency_cm-1": 560, "symmetry": "B2", "area_percent_of_strongest": 2, "kinetic_energy_and_motion": "O 96%"}, {"frequency_cm-1": 567, "symmetry": "A2", "area_percent_of_strongest": "<1", "kinetic_energy_and_motion": "O 96%"}, {"frequency_cm-1": 569, "symmetry": "B1", "area_percent_of_strongest": 12, "kinetic_energy_and_motion": "O 100%; stretches Ta–O"}, {"frequency_cm-1": 585, "symmetry": "A2", "area_percent_of_strongest": 12, "kinetic_energy_and_motion": "O 99%; stretches Ta–O"}, {"frequency_cm-1": 588, "symmetry": "A1", "area_percent_of_strongest": "<1", "kinetic_energy_and_motion": "O 100%; stretches Ta–O"}, {"frequency_cm-1": 605, "symmetry": "B2", "area_percent_of_strongest": "<1", "kinetic_energy_and_motion": "O 100%; stretches Ta–O"}, {"frequency_cm-1": 605, "symmetry": "B1", "area_percent_of_strongest": "<1", "kinetic_energy_and_motion": "O 98%; stretches Ta–O"}, {"frequency_cm-1": 633, "symmetry": "B1", "area_percent_of_strongest": "<1", "kinetic_energy_and_motion": "O 100%; stretches Ta–O"}, {"frequency_cm-1": 644, "symmetry": "A1", "area_percent_of_strongest": "<1", "kinetic_energy_and_motion": "O 100%; stretches Ta–O"}, {"frequency_cm-1": 720, "symmetry": "A2", "area_percent_of_strongest": "<1", "kinetic_energy_and_motion": "O 97%; stretches Ta–O"}, {"frequency_cm-1": 723, "symmetry": "B2", "area_percent_of_strongest": "<1", "kinetic_energy_and_motion": "O 97%; stretches Ta–O"}, {"frequency_cm-1": 834, "symmetry": "B1", "area_percent_of_strongest": "<1", "kinetic_energy_and_motion": "O 99%; stretches Ta–O"}, {"frequency_cm-1": 910, "symmetry": "A1", "area_percent_of_strongest": 36, "kinetic_energy_and_motion": "O 96%; stretches Ta–O"}, {"frequency_cm-1": 950, "symmetry": "B2", "area_percent_of_strongest": "<1", "kinetic_energy_and_motion": "O 100%; stretches Ta–O"}, {"frequency_cm-1": 952, "symmetry": "A2", "area_percent_of_strongest": "<1", "kinetic_energy_and_motion": "O 100%; stretches Ta–O"}], "optical_modes_by_where_symmetry_allows_them": {"Raman": "20A2", "Raman and infrared": "21A1 + 19B1 + 21B2"}, "mean_electronic_permittivity": 4.52}, "measured": ["Measured: electronic permittivity 5.3."], "ground_state": {"method": "r²SCAN+rVV10", "program": "dft", "energy_above_hull_meV_per_atom": 120, "magnetic_order": "none"}, "notes_on_the_results": {"notes": ["Its lines under 50 cm⁻¹ aren't counted among the strongest, in the shares or in the efficiencies. They lie close to the laser's own line, and their areas go nearly as the inverse square of an unsure frequency. As calculated, and in percent of the strongest line above 50 cm⁻¹, those areas are 9 at 6, 103 at 16, 6 at 22 and 72 at 31 cm⁻¹.", "The line at 76 cm⁻¹ is 67% as strong as the strongest, so the calculation's error could make them change places.", "In the vibration at 324 cm⁻¹, with the largest move of an atom taken as 0.1 Å, the first-order changes of length include −0.01 to +0.02 Å for Ta–O (1.90 to 2.09 Å long), −0.06 to −0.02 Å for Bi–O (2.05 to 2.12 Å long, and changing most at 2.12) and −0.03 to +0.04 Å for Sr–O (2.51 to 2.83 Å long, and changing most at 2.83).", "For the three strongest lines above 50 cm⁻¹, the sites with at least 15% of the kinetic energy are: O5 (39%), Ta (21%) and O4 (19%) in the A1 line at 324 cm⁻¹; Bi (46%) and O3 (24%) in the A1 line at 76 cm⁻¹; Ta (44%) in the A1 line at 260 cm⁻¹. An element's sites are numbered in the structure's order.", "With a least direct gap of only 2.71 eV in r²SCAN+rVV10, the Raman strengths are rough, and in our test a gap of 1.2 eV gave ZnO the wrong strongest line. They grow fast as a gap narrows, so any error in the gap shows in them, and a laser of 2.33 eV that is near the real gap, or above it, gives other strengths, by resonance.", "The lowest frequency is too near zero to tell whether the crystal would distort, since for such a vibration a real one under 20 cm⁻¹ can't be told from an imaginary one.", "The remaining notes are on the crystal's structure and ground state.", "The crystal lies 120 meV per atom above another structure of this formula, a measured one (COD 1525918) in space group Cmc2_1 too but with its atoms arranged differently."]}, "run_times": {"this_property": ["r²SCAN+rVV10 finite-difference Γ-point phonons with their ground state (28 atoms, 30 k-points): 12 min on 16 vCPUs (Intel Xeon).", "r²SCAN DFPT permittivity and Born charges with their ground state (28 atoms, 30 k-points, further k-points of its own for the field's response): 61 s on 16 vCPUs (Intel Xeon).", "r²SCAN DFPT Raman tensors and χ⁽²⁾ with their ground state (28 atoms, 20 k-points, further k-points of its own for the field's response): 5.7 min on 16 vCPUs (Intel Xeon).", "Together these used 5.0 vCPU-hours."]}}